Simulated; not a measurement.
{"formula": "Sc2V3O8", "space_group": "P-1", "property": "infrared spectrum", "method": {"name": "PBEsol+U (U = 2.4 eV on V), from the harmonic vibrations at Γ and the Born charges", "program": "dft", "known_error": "In our tests of r²SCAN on 200 measured infrared and Raman lines of 41 crystals, half of the frequencies were within 1.6% and nine in ten within 7%, soft ones worst, but no intensity was compared with a measurement; none of those tests was in PBEsol+U."}, "notes": ["By symmetry, the optical modes are 18Ag, seen in Raman spectra alone; and 18Au, seen in infrared spectra alone.", "The lines are at their harmonic, transverse frequencies. Stability away from Γ wasn't calculated. Only some are described one by one, mostly the strongest. Intensities are areas, averaged over directions and for a mole of the formula as it's written. A relative one has the largest as 100, and is null where symmetry forbids the line. Only the main shares of the kinetic energy are given. A line with no motion named may still stretch bonds.", "The remaining notes are on the crystal's structure and ground state.", "In our tests on oxides, the gap in r²SCAN with a U missed measured ones by 0.5 eV on average, and was about as often too wide as too narrow.", "r²SCAN+U can choose the wrong magnetic order, or give one to a crystal that really has none.", "With a U, an order of the d orbitals can distort a crystal far more than it really does."], "caution": "Some of these results are doubtful; see the notes after them.", "structure": {"cell": {"a": 4.981, "b": 5.753, "c": 6.01, "alpha": 118.35, "beta": 107.87, "gamma": 90.23}, "sites": [["Sc", "2i", 0.1648, 0.7305, 0.4632], ["V", "1a", 0, 0, 0], ["V", "2i", 0.4979, 0.7361, 0.0088], ["O", "2i", 0.0917, 0.1135, 0.7626], ["O", "2i", 0.0919, 0.6477, 0.7621], ["O", "2i", 0.4139, 0.6191, 0.2195], ["O", "2i", 0.4313, 0.1157, 0.2154]], "relaxed_in": "r²SCAN+U (U = 1 eV on V)", "starting_structure": "a calculated one from the Alexandria database"}, "values": {"infrared_active_lines": 18, "strongest_line_cm-1": 458, "its_intensity_km_per_mol": 3914, "total_intensity_km_per_mol": 14733, "highest_polar_longitudinal_frequency_cm-1": 770, "lines": [{"frequency_cm-1": 170, "symmetry": "Au", "relative_intensity": 30, "raman_active": false, "kinetic_energy": "O 60%, V 24%, Sc 16%", "motion": "stretches V–O"}, {"frequency_cm-1": 279, "symmetry": "Au", "relative_intensity": 13, "raman_active": false, "kinetic_energy": "V 46%, Sc 41%"}, {"frequency_cm-1": 348, "symmetry": "Au", "relative_intensity": 42, "raman_active": false, "kinetic_energy": "O 67%, Sc 25%"}, {"frequency_cm-1": 360, "symmetry": "Au", "relative_intensity": 22, "raman_active": false, "kinetic_energy": "O 86%"}, {"frequency_cm-1": 450, "symmetry": "Au", "relative_intensity": 31, "raman_active": false, "kinetic_energy": "O 62%, V 24%", "motion": "stretches V–O"}, {"frequency_cm-1": 458, "symmetry": "Au", "relative_intensity": 100, "raman_active": false, "kinetic_energy": "O 74%, V 23%", "motion": "stretches V–O"}, {"frequency_cm-1": 483, "symmetry": "Au", "relative_intensity": 13, "raman_active": false, "kinetic_energy": "O 92%", "motion": "stretches V–O"}, {"frequency_cm-1": 508, "symmetry": "Au", "relative_intensity": 46, "raman_active": false, "kinetic_energy": "O 65%, V 31%", "motion": "stretches V–O"}, {"frequency_cm-1": 653, "symmetry": "Au", "relative_intensity": 35, "raman_active": false, "kinetic_energy": "O 88%", "motion": "stretches V–O"}, {"frequency_cm-1": 698, "symmetry": "Ag", "relative_intensity": null, "raman_active": true, "kinetic_energy": "O 97%", "motion": "stretches V–O"}], "all_absorbing_lines_cm-1": [170, 192, 225, 272, 279, 285, 315, 348, 360, 399, 418, 450, 458, 483, 508, 519, 587, 653], "their_relative_intensities": [30, 1, 1, 8, 13, 2, 2, 42, 22, 10, 2, 31, 100, 13, 46, 8, 10, 35]}, "ground_state": {"method": "r²SCAN+U", "program": "dft", "energy_above_hull_meV_per_atom": 9, "magnetic_order": "antiferromagnetic", "kind_of_order_is_decided_in_this_method": false}, "notes_on_the_results": {"notes": ["For one entry of the Born tensor of the site O3, PBEsol+U, on its own structure, gives 1.42 e and HSE06 gives 4.92 e. So large a difference is rare in our runs, and either calculation's Born charges may be far off, as may any figure that rests on them.", "Perturbation theory here doesn't take r²SCAN+U with spin, so the crystal was relaxed again in PBEsol+U, with a U of 2.4 eV on V. These results are for that crystal, and the structure that is given is the one from which it began. The new cell is 1.1% smaller, and its gap on the k-mesh is 1.08 eV.", "The Born charges, as means over directions and each element's atoms, are 4.02 for Sc, 3.33 for V and −2.25 for O.", "The remaining notes are on the crystal's structure and ground state.", "The crystal's relaxation began in space group C2/m with 13 atoms in the primitive cell, and didn't keep that symmetry.", "The magnetic order is undecided, since an order in a larger cell might lie lower by a rougher run, and the search that included it couldn't be completed.", "Against the structure on which the magnetic orders were first compared, the lowest one's relaxation shifts atoms by up to 0.06 Å."]}, "run_times": {"this_property": ["PBEsol+U single point, 3 runs (26 atoms, spin-polarised): from 11 s (40 k-points) to 36 s (160 k-points) on 16 vCPUs, summing to 75 s.", "PBEsol+U search for the lowest filling of the orbitals (26 atoms, 12 k-points, spin-polarised, light settings): 63 s on 4 vCPUs (Intel Xeon).", "PBEsol+U relaxation (26 atoms, 40 k-points, spin-polarised, 7 steps): 65 s on 16 vCPUs (AMD EPYC).", "PBEsol+U single point with band energies, 3 runs (26 atoms, 160 k-points, spin-polarised): from 38 s (bands at 30 k-points) to 40 s (bands at 154 k-points) on 16 vCPUs (AMD EPYC), summing to 1.9 min.", "PBEsol+U DFPT Γ-point phonons, permittivity and Born charges with their ground state (26 atoms, 80 k-points, 160-point k-mesh for the field's response in a reduced basis, spin-polarised): 98 min on 16 vCPUs (AMD EPYC).", "Together these used 27 vCPU-hours."]}}